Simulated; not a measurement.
{"formula": "MgHf2O5", "space_group": "Cmcm", "property": "vacancy", "of": {"defect": "Hf vacancy", "charge": 0}, "method": {"name": "r²SCAN supercell, relaxed in a fixed cell", "program": "dft", "known_error": "In 25 pure metals the vacancy's energy was 0.3 eV from the measured one on average and up to 1.1 eV off, and five vacancies other than O's in compounds with a gap were 0.2 to 1.1 eV too low; no alloy or metallic compound was checked, and of magnetic compounds only two oxides, whose O vacancies were 0.3 and 0.9 eV too high."}, "notes": ["It is in a supercell of 80 atoms that repeats every 10.3 Å.", "In the compound the chemical potential of Hf is at most its element's, and wherever it is lower, the vacancy costs less by as much.", "Only the neutral defect was calculated, though in a crystal with a gap a charged one may cost less.", "The values leave out spin–orbit coupling.", "The remaining notes are on the crystal's structure and ground state.", "The gap in r²SCAN is typically 20 to 30% too narrow, by our tests."], "caution": "Some of these results are doubtful; see the notes after them.", "values": {"formation_energy_with_its_atom_put_in_its_element_eV": 15.79, "element_as": "hcp Hf (space group P6_3/mmc)", "change_of_net_moment_muB": 0.0}, "structure": {"cell": {"a": 3.953, "b": 10.297, "c": 10.407}, "sites": [["Mg", "4c", 0, 0.1854, 0.25], ["Hf", "8f", 0, 0.1369, 0.5684], ["O", "4c", 0, 0.7717, 0.25], ["O", "8f", 0, 0.0491, 0.1136], ["O", "8f", 0, 0.3063, 0.0672]], "relaxed_in": "r²SCAN", "starting_structure": "a guess, made by putting other elements into another crystal's structure, and relaxing or resizing it with learned potentials"}, "ground_state": {"method": "r²SCAN", "program": "dft", "energy_above_hull_meV_per_atom": 42, "magnetic_order": "none"}, "notes_on_the_results": {"notes": ["With no atom moved, it would take 20.74 eV in a run without spin, and perhaps far less with spin.", "Relaxing moves the nearest atoms: 6 O by between 1.07 Å inwards and 0.44 Å outwards. That counts only the distance from the site, and the whole move is up to 1.85 Å. The distances that shorten by 0.4 Å or more, to under 3.6 Å, are 1 O–O from 3.22 to 1.42 Å, 1 O–O from 2.57 to 1.48 Å, 1 Hf–O from 5.05 to 3.27 Å, 1 Hf–O from 4.42 to 3.33 Å, 1 Mg–O from 4.49 to 3.19 Å, 1 Mg–O from 4.47 to 3.43 Å and 3 more, which may include new bonds.", "The crystal's gap in r²SCAN is 5.42 eV, and the vacancy leaves 2.0 electrons in it, about 0.4 eV above the valence band, and 2.0 empty states in it, about 4.0 eV above the valence band. Further empty levels lie down to about 0.1 eV under the conduction band, and further filled levels lie up to about 0.1 eV above the valence band.", "A learned potential (PET-OMat) gave DFT its first guess. It also pushed the atoms around this vacancy to look for other minima, and the lowest that it reached in that way led DFT to the form that counts. Such a search can miss a still lower one. Ten further starting structures for DFT had a new bond or two between the vacancy's anions, or one anion moved into the empty site. Those gave no clearly lower form. Also relaxed: the same site from a starting structure with an anion in the empty site, 0.45 eV higher (its largest move is O's 2.33 Å, its shortest new contact is O–O at 1.46 Å and its highest filled level lies about 0.4 eV above the valence band); the same site from a starting structure with an anion in the empty site, 0.75 eV higher (its largest move is O's 1.87 Å, its shortest new contact is O–O at 1.43 Å and its highest filled level lies about 1.1 eV above the valence band); the same site from a starting structure with bonded anions, 0.79 eV higher (its largest move is O's 1.93 Å, its shortest new contact is O–O at 1.29 Å and its highest filled level lies about 0.9 eV above the valence band); the same site from a starting structure with bonded anions, 1.44 eV higher; the same site from the undistorted crystal, 1.52 eV higher; the same site from a starting structure with bonded anions, 1.92 eV higher; the same site from a starting structure with bonded anions, 2.15 eV higher; the same site from a starting structure with bonded anions, 2.42 eV higher; the same site from a starting structure with an anion in the empty site, 2.50 eV higher."]}, "run_times": {"this_property": ["The learned potential PET-OMat, relaxations of a supercell with a vacancy (79 atoms, 1 defect position): 1.9 min on 16 vCPUs (AMD EPYC).", "r²SCAN relaxation in a fixed cell, 15 runs (6 k-points): from 37 s (80 atoms, 5 steps) to 2.1 min (79 atoms, 17 steps) on 16 vCPUs, summing to 21 min.", "r²SCAN single point, 25 runs (79 atoms): from 22 s (6 k-points) to 75 s (3×3×3 k-mesh) on 16 vCPUs, summing to 19 min.", "r²SCAN single point, 2 runs (16 atoms): 11 s (30 k-points) and 17 s (135 k-points) on 4 vCPUs (AMD EPYC).", "Together these used 11 vCPU-hours.", "Its runs, timed or not, include those on the perfect crystal, but not any shared ones behind its element's energy."]}}